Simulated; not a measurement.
{"formula": "LaU2O6", "space_group": "P2_1", "property": "magnetic ground state among collinear orders", "method": {"name": "r²SCAN+U (U = 1 eV on uranium)", "program": "dft", "known_error": "On oxides and halides of Ce and uranium we have tested it on only two measured magnets, which are too few to give its error."}, "notes": ["The moments are spins alone, and a site's is that within a sphere whose radius is about 0.4 of its atom's shortest bond.", "A label such as U2 counts that element's sites, in the structure's order.", "The values with spin–orbit coupling rest on a further run, with no atom moved and the spins started along c. All the others leave it out. A small change in an actinide's spin doesn't show that the coupling matters little.", "The moments on uranium are the spins alone, without the orbital moment, which opposes the spin and is usually as large or larger. The real moments on uranium, and their order, may be quite different, or they may vanish.", "The ground state's two gaps alone don't show whether spin–orbit coupling has inverted the bands.", "In our tests on UO₂, CeO₂ and CeF₃, the gap in r²SCAN+U was about 1 to 3 eV too narrow (against the measured gaps in Chen and Kaltsoyannis, J. Phys. Chem. C 126, 11426, 2022; Lukens et al., Chemical Science, 2023; and Itoh et al., Journal of Luminescence, 2009).", "With spin–orbit coupling a gap in r²SCAN+U is usually too narrow, unless the bands are inverted, so it needn't be nearer the real one than the gap without.", "With a U, an order of the f orbitals can distort a crystal far more than it really does."], "caution": "Some of these results are doubtful; see the notes after them.", "values": {"magnetic_order": "ferromagnetic", "kind_of_order_is_decided_in_this_method": false, "net_moment_μB_per_formula_unit": 3.0, "magnetisation_T": 0.28, "site_moments_μB": {"U2": 0.95, "U1": 1.6, "O4": -0.03, "O5": -0.03, "O6": -0.03, "O2": -0.04}, "with_spin_orbit": {"sizes_of_spin_moments_μB": {"U": {"from": 0.88, "to": 1.5}}, "net_spin_moment_μB_per_formula_unit": 2.83}, "without_it_on_the_same_k_points": {"sizes_of_spin_moments_μB": {"U": {"from": 0.95, "to": 1.6}}, "net_spin_moment_μB_per_formula_unit": 3.0}, "list_of_orders_from_another_structure_or_filling": [{"order": "parallel spins", "energy_meV_per_magnetic_atom": 0}, {"order": "spins opposed in none of the U–U pairs at 3.76 Å, none at 3.83 Å and 3/5 at 6.68 Å", "energy_meV_per_magnetic_atom": 0.2}, {"order": "spins opposed in all of the U–U pairs at 3.76 Å, half at 3.83 Å and 3/5 at 6.68 Å", "energy_meV_per_magnetic_atom": 5.9}, {"order": "spins opposed in all of the U–U pairs at 3.76 Å, all at 3.83 Å and none at 6.68 Å", "energy_meV_per_magnetic_atom": 6.0}]}, "structure": {"cell": {"a": 6.749, "b": 4.007, "c": 9.313, "beta": 90.46}, "sites": [["La", "2a", 0.2491, 0, 0.4998], ["U", "2a", 0.0839, 0.5092, 0.8367], ["U", "2a", 0.414, 0.4979, 0.1636], ["O", "2a", 0.0839, 0.4941, 0.6029], ["O", "2a", 0.0866, 0.513, 0.086], ["O", "2a", 0.2641, 0.0102, 0.2244], ["O", "2a", 0.266, 0.9839, 0.7754], ["O", "2a", 0.4105, 0.5049, 0.3928], ["O", "2a", 0.4168, 0.4851, 0.9315]], "relaxed_in": "r²SCAN+U (U = 1 eV on uranium)", "starting_structure": "a calculated one from the Alexandria database"}, "ground_state": {"method": "r²SCAN+U", "program": "dft", "energy_above_hull_meV_per_atom": 10}, "notes_on_the_results": {"notes": ["By their coarse meshes of k-points, the list's energies can be several meV off.", "The runs in the list of orders had another structure, spin state or filling of the orbitals than the ground state, so their energies don't measure the coupling of its spins.", "The crystal's relaxation began in space group P-3m1 with 9 atoms in the primitive cell, and didn't keep that symmetry.", "The magnetic order is undecided, since an order that lay near or below parallel spins in rougher runs has no final run on this structure. The values are for the lowest that has one.", "This is the lowest state found from 14 collinear starts. The list's distances and energies, per U, are from rougher runs with fewer k-points, on the structure to which parallel spins first relaxed. With the two compared states relaxed and with the full k-points, the best other state (spins opposed in all of the pairs at 3.76 Å, all at 3.83 Å and 3/5 at 6.68 Å) lies 7.7 meV per U higher. The list leaves out further states, from +6.1 up.", "Parallel spins gain 68 meV per U by a distortion that changes the crystal's symmetry, to which an opposed order led. Much of that gain may come from another filling of the f orbitals, and not from the atoms' moves.", "Another order, which lay 0.2 meV per U above parallel spins in the rougher runs, has no final run on this state's structure. So their lead may be smaller.", "The electrons with a U may settle in several states, and this is the lowest that a search found in this cell. The orbitals with a U have less symmetry than the starting structure, and the atoms were free to follow."]}}